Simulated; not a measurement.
{"formula": "Zn5Al", "space_group": "C2/m", "property": "optical response and colour of a metal", "method": {"name": "r²SCAN", "program": "dft", "known_error": "In our tests on 21 metals, its reflectance near 633 nm missed the measured one by 4 percentage points in the median, but by 19 to 28 in copper, TiN and AuAl₂, and in an earlier test by 38 in VN."}, "notes": ["The spectrum is that of independent particles, without local fields or spin–orbit coupling. The free electrons' damping isn't calculated, but taken as 0.1 eV. The transitions between bands are smeared by 0.1 eV, and their lifetimes, which would smooth peaks and dips, are left out.", "A reflectance is a flat surface's at normal incidence, and the colour is that of its mirror reflection in daylight. They and ε are means over polarisations. The film is free-standing and has that mean ε, and the sunlight is AM1.5G. The sphere is far smaller than the wavelength, and a value for a range is a mean over photon energy. The dip is the lowest clear local minimum from 390 to 750 nm, and its place is only rough.", "The lowest plasmon is taken as the first energy at which ε₁ rises through zero with an ε₂ under 2, or under 5 if that zero is sharp. The strongest peak of energy loss can lie far higher. Over 8 eV ε₁ often grazes zero, so the plasmon can be many eV wide, and another zero could have counted. Its energy hasn't been tested against measurement."], "structure": {"cell": {"a": 8.99, "b": 2.761, "c": 7.779, "beta": 114.21}, "sites": [["Zn", "2a", 0, 0, 0], ["Zn", "4i", 0.3325, 0, 0.6696], ["Zn", "4i", 0.334, 0, 0.1647], ["Al", "2c", 0, 0, 0.5]], "relaxed_in": "r²SCAN", "starting_structure": "a calculated one from the Alexandria database"}, "values": {"unscreened_plasma_energy_of_free_electrons_eV": 10.51, "least_unscreened_plasma_energy_over_polarisations_eV": 9.68, "polarisation_of_plasmon_and_onset": "in the direction in which the crystal conducts best", "lowest_plasmon_eV": 12.87, "interband_onset_eV": null, "reflectance_percent": {"450 nm": 77, "550 nm": 82, "633 nm": 94, "650 nm": 94}, "permittivity_at_633_nm": {"ε1": -33, "ε2": 6.7}, "dip_in_reflectance": {"wavelength_nm": 490, "reflectance_percent": 75}, "interband_ε2": {"0.5 eV": 184, "0.75 eV": 75, "1 eV": 29, "1.25 eV": 15, "1.5 eV": 8.6, "2 eV": 5.2, "3 eV": 13, "5 eV": 1.6}, "plasmonic_quality_−ε1/ε2_at_633_nm": 5.0, "colour_CIELAB": {"L*": 93, "a*": 6, "b*": 6, "C*": 8}, "sunlight_absorbed_by_an_opaque_piece_percent": 10, "daylight_through_a_10_nm_film_percent": 22, "width_of_hyperbolic_range_eV": 0.0, "absorption_of_a_small_sphere_in_water_um2_per_um3": {"400 to 700 nm": 7.0, "700 to 1350 nm": 0.39}, "mean_interband_ε2_from_800_to_2500_nm": 49}, "ground_state": {"method": "r²SCAN", "program": "dft", "energy_above_hull_meV_per_atom": 34, "magnetic_order": "none"}, "notes_on_the_results": {"notes": ["The free electrons' plasma energy is 10.51 eV (11.4 at 48° from c, 10.4 along b and 9.7 at 24° from a). The plasmon is given for light polarised in the direction in which the crystal conducts best. With the transitions between bands, the lowest plasmon lies at 12.87 eV, where that polarisation's ε₁ rises through zero and ε₂, with the free electrons' part, is 0.66.", "Up to 8 eV, the mean ε₂ of the transitions between bands has a local peak of 16 at 2.6 eV. For light polarised in the direction in which the crystal conducts best, the ε₂ of the transitions between bands is already over 1 at 0.3 eV, the lowest energy that is looked at, so no onset is given. A clear window, in which it stays under 1 just above the plasmon, is looked for only where the plasmon lies under 5 eV.", "At 633 nm, depending on the polarisation, the reflectance runs from 92 to 95%, a contrast of 3 points.", "The absorption of a small sphere of it in water has no strong, clear peak between 0.5 and 5 eV, but rises to 50 μm² per μm³ by 5 eV. The sphere's plasmon needs ε₁ near −3.5 and a small ε₂."]}, "run_times": {"this_property": ["r²SCAN single point with independent-particle optics (6 atoms, 735 k-points, 61 bands, k·p interpolation between the k-points): 1.7 min on 4 vCPUs (Intel Xeon)."]}}